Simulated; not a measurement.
{"formula": "Sc3Fe2Sn4", "space_group": "C2/m", "property": "Bader charges", "method": {"name": "r²SCAN, with Bader's analysis of the density", "program": "our DFT code", "known_error": "In our tests on over 100 crystals, our DFT code's and VASP's mean charges of an element differed by 0.01 e in the median, and by about 0.3 e at most, in perchlorates, where our DFT code's match a calculation with all the electrons."}, "notes": ["Sites are numbered by element in the order of the structure's list, and are given only where an element's atoms differ by 0.05 e or more.", "A Bader charge is not an oxidation state: in a salt it's usually smaller, and in an alloy it also counts how the atoms share the space.", "Our own script averages the atoms' charges, and gives any maximum of the density on a bond between two like atoms of a non-metal or metalloid to those atoms.", "Electrons between the atoms, as in an electride, count as an atom's unless the density has a maximum there.", "The values leave out spin–orbit coupling.", "The remaining notes are on the crystal's structure and ground state.", "r²SCAN puts the magnetic metals Cr, Fe and Co too low in energy beside many of their compounds, so one that has been made can seem unstable, most of all where that element is among its competing phases.", "r²SCAN can give a metal moments that are too large, or that the real one lacks, and can choose the wrong order."], "caution": "The crystal's structure or ground state is in some doubt; see the notes after the results.", "values": {"mean_charges_e": {"Sc": 1.48, "Fe": -0.28, "Sn": -0.97}, "charges_of_unlike_sites_e": {"Sn1": -0.92, "Sn2": -1.02}, "mean_basin_volumes_Å3": {"Sc": 12.9, "Fe": 15.5, "Sn": 30.3}}, "structure": {"cell": {"a": 11.69, "b": 4.138, "c": 8.246, "beta": 106.64}, "sites": [["Sc", "2a", 0, 0, 0], ["Sc", "4i", 0.3714, 0, 0.3134], ["Fe", "4i", 0.2872, 0, 0.5869], ["Sn", "4i", 0.069, 0, 0.3745], ["Sn", "4i", 0.3033, 0, 0.9164]], "relaxed_in": "r²SCAN", "starting_structure": "a guess, made by putting other elements into a structure that a learned potential had relaxed, and scaling its cell"}, "ground_state": {"method": "r²SCAN", "program": "our DFT code", "energy_above_hull_meV_per_atom": 102, "magnetic_order": "antiferromagnetic"}, "notes_on_the_results": {"notes": ["The remaining notes are on the crystal's structure and ground state.", "The crystal's relaxation moved far from the starting structure."]}, "run_times": {"this_property": ["Our DFT code, r²SCAN single point with Bader charges (18 atoms, 240 k-points, spin-polarised): 82 s on 16 vCPUs (AMD EPYC)."]}}